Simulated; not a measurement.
{"series": "Ions by the loss of F from MF2(NMe2)2, in the gas", "what_changes": "the central atom, M", "about": "These values are gathered from the members' own records, and the series may have further members that aren't given here. A pair of members is compared in the methods that have both. The methods disagree on it if two put it in opposite orders, each by more than any stated margin, and it's otherwise too close to tell if one is within that margin. Signs are counted likewise. A percentage is null where the mean size is within the margin. Agreement between methods doesn't show that they're right.", "quantities": [{"quantity": "the threshold at 0 K of dissociative attachment, with the electron on what is lost, in eV", "methods_and_checks": ["A threshold is the least energy that an electron has to bring for the parts at rest, with no barrier or resonance calculated, and a negative one means that the step gives out energy. Single points in PySCF, in a triple-zeta basis with diffuse functions (quadruple zeta for CCSD(T)), on ωB97X-D3(BJ) structures, with a shared spin–orbit shift and, unless the value is vertical, zero-point energy. A member may never have been made. Each ion has the lowest form that any start reached. Other isomers weren't searched for, and may lie lower. Thresholds of attachment aren't checked against measurements."], "members": [{"member": "e⁻ + TiF2(NMe2)2 → TiF(NMe2)2 + F⁻", "ωB97M-V": 2.65, "PBE0-D3(BJ)": 2.73, "r²SCAN-D4": 3.0, "B2GP-PLYP-D3(BJ)": 2.86}, {"member": "e⁻ + ZrF2(NMe2)2 → ZrF(NMe2)2 + F⁻", "ωB97M-V": 3.4, "PBE0-D3(BJ)": 3.32, "r²SCAN-D4": 3.36, "B2GP-PLYP-D3(BJ)": 3.36}, {"member": "e⁻ + HfF2(NMe2)2 → HfF(NMe2)2 + F⁻", "ωB97M-V": 3.67, "PBE0-D3(BJ)": 3.56, "r²SCAN-D4": 3.62, "B2GP-PLYP-D3(BJ)": 3.62}], "agreement": {"margin": 0.05, "all methods": {"on_each_member's_sign": {"agree": 3, "disagree": 0}, "on_each_pair's_order": {"agree": 3, "disagree": 0}}, "PBE0-D3(BJ) against ωB97M-V": {"on_each_member's_sign": {"agree": 3, "disagree": 0}, "on_each_pair's_order": {"agree": 3, "disagree": 0}, "mean_difference": -0.0367, "mean_absolute_difference_as_percent_of_the_mean_size": 2.8, "mean_absolute_difference_in_changes_between_members_as_percent_of_their_mean_size": 18.6}, "r²SCAN-D4 against ωB97M-V": {"on_each_member's_sign": {"agree": 3, "disagree": 0}, "on_each_pair's_order": {"agree": 3, "disagree": 0}, "mean_difference": 0.0867, "mean_absolute_difference_as_percent_of_the_mean_size": 4.5, "mean_absolute_difference_in_changes_between_members_as_percent_of_their_mean_size": 39.2}, "B2GP-PLYP-D3(BJ) against ωB97M-V": {"on_each_member's_sign": {"agree": 3, "disagree": 0}, "on_each_pair's_order": {"agree": 3, "disagree": 0}, "mean_difference": 0.04, "mean_absolute_difference_as_percent_of_the_mean_size": 3.1, "mean_absolute_difference_in_changes_between_members_as_percent_of_their_mean_size": 25.5}}}, {"quantity": "the threshold at 0 K of dissociative ionisation, in eV", "methods_and_checks": ["A threshold is the least energy that an electron has to bring for the parts at rest, with no barrier or resonance calculated, and a negative one means that the step gives out energy. Single points in PySCF, in a triple-zeta basis with diffuse functions (quadruple zeta for CCSD(T)), on ωB97X-D3(BJ) structures, with a shared spin–orbit shift and, unless the value is vertical, zero-point energy. A member may never have been made. Each ion has the lowest form that any start reached. Other isomers weren't searched for, and may lie lower. The check that follows covers only the members that are marked as within it. On 16 measured thresholds of dissociative ionisation (of halomethanes, three hydrides and three carbonyls), ωB97M-V is off by a mean of 0.25 eV (2.1%), which passes the limit of 3% that was set beforehand, as do its trends."], "members": [{"member": "e⁻ + ZrF2(NMe2)2 → ZrF(NMe2)2⁺ + F + 2 e⁻", "ωB97M-V": 12.57, "PBE0-D3(BJ)": 12.37, "r²SCAN-D4": 12.49, "B2GP-PLYP-D3(BJ)": 12.5}, {"member": "e⁻ + HfF2(NMe2)2 → HfF(NMe2)2⁺ + F + 2 e⁻", "ωB97M-V": 12.96, "PBE0-D3(BJ)": 12.76, "r²SCAN-D4": 12.92, "B2GP-PLYP-D3(BJ)": 12.89}], "agreement": {"margin": 0.05, "all methods": {"on_each_member's_sign": {"agree": 2, "disagree": 0}, "on_each_pair's_order": {"agree": 1, "disagree": 0}}, "PBE0-D3(BJ) against ωB97M-V": {"on_each_member's_sign": {"agree": 2, "disagree": 0}, "on_each_pair's_order": {"agree": 1, "disagree": 0}, "mean_difference": -0.2, "mean_absolute_difference_as_percent_of_the_mean_size": 1.6, "mean_absolute_difference_in_changes_between_members_as_percent_of_their_mean_size": 0.0}, "r²SCAN-D4 against ωB97M-V": {"on_each_member's_sign": {"agree": 2, "disagree": 0}, "on_each_pair's_order": {"agree": 1, "disagree": 0}, "mean_difference": -0.06, "mean_absolute_difference_as_percent_of_the_mean_size": 0.5, "mean_absolute_difference_in_changes_between_members_as_percent_of_their_mean_size": 10.3}, "B2GP-PLYP-D3(BJ) against ωB97M-V": {"on_each_member's_sign": {"agree": 2, "disagree": 0}, "on_each_pair's_order": {"agree": 1, "disagree": 0}, "mean_difference": -0.07, "mean_absolute_difference_as_percent_of_the_mean_size": 0.5, "mean_absolute_difference_in_changes_between_members_as_percent_of_their_mean_size": 0.0}}}, {"quantity": "the threshold at 0 K of dissociative attachment, with the electron on what remains, in eV", "methods_and_checks": ["A threshold is the least energy that an electron has to bring for the parts at rest, with no barrier or resonance calculated, and a negative one means that the step gives out energy. Single points in PySCF, in a triple-zeta basis with diffuse functions (quadruple zeta for CCSD(T)), on ωB97X-D3(BJ) structures, with a shared spin–orbit shift and, unless the value is vertical, zero-point energy. A member may never have been made. Each ion has the lowest form that any start reached. Other isomers weren't searched for, and may lie lower. Thresholds of attachment aren't checked against measurements."], "members": [{"member": "e⁻ + ZrF2(NMe2)2 → ZrF(NMe2)2⁻ + F", "ωB97M-V": 6.46, "PBE0-D3(BJ)": 6.32, "r²SCAN-D4": 6.45, "B2GP-PLYP-D3(BJ)": 6.37}, {"member": "e⁻ + HfF2(NMe2)2 → HfF(NMe2)2⁻ + F", "ωB97M-V": 6.64, "PBE0-D3(BJ)": 6.49, "r²SCAN-D4": 6.67, "B2GP-PLYP-D3(BJ)": 6.57}], "agreement": {"margin": 0.05, "all methods": {"on_each_member's_sign": {"agree": 2, "disagree": 0}, "on_each_pair's_order": {"agree": 1, "disagree": 0}}, "PBE0-D3(BJ) against ωB97M-V": {"on_each_member's_sign": {"agree": 2, "disagree": 0}, "on_each_pair's_order": {"agree": 1, "disagree": 0}, "mean_difference": -0.145, "mean_absolute_difference_as_percent_of_the_mean_size": 2.2, "mean_absolute_difference_in_changes_between_members_as_percent_of_their_mean_size": 5.6}, "r²SCAN-D4 against ωB97M-V": {"on_each_member's_sign": {"agree": 2, "disagree": 0}, "on_each_pair's_order": {"agree": 1, "disagree": 0}, "mean_difference": 0.01, "mean_absolute_difference_as_percent_of_the_mean_size": 0.3, "mean_absolute_difference_in_changes_between_members_as_percent_of_their_mean_size": 22.2}, "B2GP-PLYP-D3(BJ) against ωB97M-V": {"on_each_member's_sign": {"agree": 2, "disagree": 0}, "on_each_pair's_order": {"agree": 1, "disagree": 0}, "mean_difference": -0.08, "mean_absolute_difference_as_percent_of_the_mean_size": 1.2, "mean_absolute_difference_in_changes_between_members_as_percent_of_their_mean_size": 11.1}}}]}